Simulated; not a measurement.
{"formula": "TmZnGa", "space_group": "P6_3/mmc", "property": "Bader charges", "method": {"name": "r²SCAN, with Bader's analysis of the density", "program": "our DFT code", "known_error": "In our tests on ten compounds of lanthanides with 4f in the core, our DFT code's charge on the lanthanide was 0.03 to 0.08 e higher than VASP's, and no other element's differed by more."}, "notes": ["A Bader charge is not an oxidation state: in a salt it's usually smaller, and in an alloy it also counts how the atoms share the space.", "Our own script averages the atoms' charges, and gives any maximum of the density on a bond between two like atoms of a non-metal or metalloid to those atoms.", "Electrons between the atoms, as in an electride, count as an atom's unless the density has a maximum there.", "The remaining notes are on the crystal's structure and ground state.", "A real form can lie above another if it is made at high pressure or temperature. DFT can also misrank two forms, as r²SCAN puts rutile above anatase, and hcp Co above bcc.", "Tm is calculated as trivalent, with its 4f electrons held in the core, so their moment and levels are left out. Its PAW file is pslibrary's, regenerated with an added f projector that was set by agreement with VASP."], "caution": "The crystal's structure or ground state is in some doubt; see the notes after the results.", "values": {"mean_charges_e": {"Tm": 1.53, "Zn": -0.54, "Ga": -0.99}, "mean_basin_volumes_Å3": {"Tm": 16.4, "Zn": 18.5, "Ga": 22.6}}, "structure": {"cell": {"a": 4.314, "c": 7.13}, "sites": [["Tm", "2a", 0, 0, 0], ["Zn", "2c", "1/3", "2/3", 0.25], ["Ga", "2d", "1/3", "2/3", 0.75]], "relaxed_in": "r²SCAN", "starting_structure": "a calculated one from the Materials Project"}, "ground_state": {"method": "r²SCAN", "program": "our DFT code", "energy_above_hull_meV_per_atom": 34, "magnetic_order_without_4f_moments": "none"}, "notes_on_the_results": {"notes": ["The remaining notes are on the crystal's structure and ground state.", "The crystal lies 34 meV per atom above another structure of this formula, one built by analogy with a form of ErZnGa, in space group P6_3mc."]}, "run_times": {"this_property": ["Our DFT code, r²SCAN single point with Bader charges (6 atoms, 1,008 k-points): 15 s on 4 vCPUs (AMD EPYC)."]}}